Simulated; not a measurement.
{"series": "On surfaces of HfO₂ that end in a halide, Si(CH₃)₃(NMe₂) hands one NMe₂ to a metal atom, and leaves with one of the surface's halogen atoms", "what_changes": "the face or the site", "about": "These values are gathered from the members' own records, and the series may have further members that aren't given here. A pair of members is compared in the methods that have both. The methods disagree on it if two put it in opposite orders, each by more than any stated margin, and it's otherwise too close to tell if one is within that margin. Signs are counted likewise. A percentage is null where the mean size is within the margin. Agreement between methods doesn't show that they're right.", "quantities": [{"quantity": "the barrier from the lowest earlier minimum on the surface to the saddle, in eV", "methods_and_checks": ["A model of a step in thermal atomic layer etching. Materials and reagents are varied systematically, so this pair needn't be a known or workable etch. A star marks what is bound to the surface. Each gas is the one written molecule, though some would condense or form dimers, as those of Al and Ga do strongly. Plane-wave PAW DFT on slabs in the DFT code, with no zero-point terms. A learned potential proposed the structures, r²SCAN+rVV10 converged them, and any other method is a single point on those. This sort missed our check against the temperatures at which chlorosilanes begin to exchange Cl for F on fluoride powders, which tests only an order. Over 14 cases, the path's highest point over the free reagent in r²SCAN+rVV10 put 16 of 22 like pairs (73%) in the measured order, where the mark was 75% and chance gives 50%. No other reagent or sort of surface was tested. Si(CH₃)₄, which doesn't react, lay above SiCl₄ on 5 of the 5 fluorides that have both values, where the mark was 5 of 6. No single step's measured barrier was found. RPBE has no dispersion term, so can put a state that dispersion binds, as it does a large adsorbed molecule, far too high. The methods' agreement is therefore also counted without it. A search with twice the effort and another seed led DFT to a highest saddle or a product over 0.1 eV lower in 8 of 28 repeated cases (by up to 1.19 eV), and to another sort of outcome in 3. On bare oxides alone, it found a lower one in 4 of 7. "], "members": [{"member": "amorphous HfO₂ with 6.7 F per nm²", "note": "F* + Si(CH₃)₃(NMe₂) → NMe₂* + SiF(CH₃)₃. NMe₂ is dimethylamide. Si goes to a terminal F of the same Hf atom. No path was converged up to one of its minima, so a higher saddle may lie there. The whole face can rebuild to a lower form. Its starting surface lies 0.2 eV above its lowest form. Its own record lists a doubt. It counts from the gas bound at another site.", "r²SCAN+rVV10": 1.61, "HSE06-D3(BJ)": 1.78, "rev-vdW-DF2": 1.53, "RPBE": 1.05, "ωB97M-V": 1.69}, {"member": "chlorinated monoclinic HfO₂(-111), with 9.2 Cl per nm²", "note": "Cl* + Si(CH₃)₃(NMe₂) → NMe₂* + SiCl(CH₃)₃. NMe₂ is dimethylamide. Si goes to a terminal Cl that isn't bonded to that Hf atom. No path was converged up to one of its minima, so a higher saddle may lie there. It's on the prepared surface, which can rebuild to a lower form. Its own record lists a doubt.", "r²SCAN+rVV10": 2.74, "HSE06-D3(BJ)": 2.9, "rev-vdW-DF2": 2.53, "RPBE": 2.95}, {"member": "fluorinated monoclinic HfO₂(-111), with 18.3 F per nm²", "note": "No reliable value was found."}], "agreement": {"margin": 0.03, "all methods but RPBE": {"on_each_member's_sign": {"agree": 2, "disagree": 0}, "on_each_pair's_order": {"agree": 1, "disagree": 0}}, "all methods": {"on_each_member's_sign": {"agree": 2, "disagree": 0}, "on_each_pair's_order": {"agree": 1, "disagree": 0}}, "HSE06-D3(BJ) against r²SCAN+rVV10": {"on_each_member's_sign": {"agree": 2, "disagree": 0}, "on_each_pair's_order": {"agree": 1, "disagree": 0}, "mean_difference": 0.165, "mean_absolute_difference_as_percent_of_the_mean_size": 7.6, "mean_absolute_difference_in_changes_between_members_as_percent_of_their_mean_size": 0.9}, "rev-vdW-DF2 against r²SCAN+rVV10": {"on_each_member's_sign": {"agree": 2, "disagree": 0}, "on_each_pair's_order": {"agree": 1, "disagree": 0}, "mean_difference": -0.145, "mean_absolute_difference_as_percent_of_the_mean_size": 6.7, "mean_absolute_difference_in_changes_between_members_as_percent_of_their_mean_size": 11.5}, "RPBE against r²SCAN+rVV10": {"on_each_member's_sign": {"agree": 2, "disagree": 0}, "on_each_pair's_order": {"agree": 1, "disagree": 0}, "mean_difference": -0.175, "mean_absolute_difference_as_percent_of_the_mean_size": 17.7, "mean_absolute_difference_in_changes_between_members_as_percent_of_their_mean_size": 68.1}}}, {"quantity": "the largest rise on the whole way from the reactants to the products, any desorption included, in eV", "methods_and_checks": ["A model of a step in thermal atomic layer etching. Materials and reagents are varied systematically, so this pair needn't be a known or workable etch. A star marks what is bound to the surface. Each gas is the one written molecule, though some would condense or form dimers, as those of Al and Ga do strongly. Plane-wave PAW DFT on slabs in the DFT code, with no zero-point terms. A learned potential proposed the structures, r²SCAN+rVV10 converged them, and any other method is a single point on those. This sort missed our check against the temperatures at which chlorosilanes begin to exchange Cl for F on fluoride powders, which tests only an order. Over 14 cases, the path's highest point over the free reagent in r²SCAN+rVV10 put 16 of 22 like pairs (73%) in the measured order, where the mark was 75% and chance gives 50%. No other reagent or sort of surface was tested. Si(CH₃)₄, which doesn't react, lay above SiCl₄ on 5 of the 5 fluorides that have both values, where the mark was 5 of 6. No single step's measured barrier was found. RPBE has no dispersion term, so can put a state that dispersion binds, as it does a large adsorbed molecule, far too high. The methods' agreement is therefore also counted without it. A search with twice the effort and another seed led DFT to a highest saddle or a product over 0.1 eV lower in 8 of 28 repeated cases (by up to 1.19 eV), and to another sort of outcome in 3. On bare oxides alone, it found a lower one in 4 of 7. "], "members": [{"member": "amorphous HfO₂ with 6.7 F per nm²", "note": "F* + Si(CH₃)₃(NMe₂) → NMe₂* + SiF(CH₃)₃. NMe₂ is dimethylamide. Si goes to a terminal F of the same Hf atom. No path was converged up to one of its minima, so a higher saddle may lie there. The whole face can rebuild to a lower form. Its starting surface lies 0.2 eV above its lowest form. Its own record lists a doubt. It counts from the gas bound at another site.", "r²SCAN+rVV10": 1.61, "HSE06-D3(BJ)": 1.78, "rev-vdW-DF2": 1.53, "RPBE": 1.35, "ωB97M-V": 1.69}, {"member": "chlorinated monoclinic HfO₂(-111), with 9.2 Cl per nm²", "note": "Cl* + Si(CH₃)₃(NMe₂) → NMe₂* + SiCl(CH₃)₃. NMe₂ is dimethylamide. Si goes to a terminal Cl that isn't bonded to that Hf atom. No path was converged up to one of its minima, so a higher saddle may lie there. It's on the prepared surface, which can rebuild to a lower form. Its own record lists a doubt.", "r²SCAN+rVV10": 2.74, "HSE06-D3(BJ)": 2.9, "rev-vdW-DF2": 2.53, "RPBE": 3.24}, {"member": "fluorinated monoclinic HfO₂(-111), with 18.3 F per nm²", "note": "No reliable value was found."}], "agreement": {"margin": 0.03, "all methods but RPBE": {"on_each_member's_sign": {"agree": 2, "disagree": 0}, "on_each_pair's_order": {"agree": 1, "disagree": 0}}, "all methods": {"on_each_member's_sign": {"agree": 2, "disagree": 0}, "on_each_pair's_order": {"agree": 1, "disagree": 0}}, "HSE06-D3(BJ) against r²SCAN+rVV10": {"on_each_member's_sign": {"agree": 2, "disagree": 0}, "on_each_pair's_order": {"agree": 1, "disagree": 0}, "mean_difference": 0.165, "mean_absolute_difference_as_percent_of_the_mean_size": 7.6, "mean_absolute_difference_in_changes_between_members_as_percent_of_their_mean_size": 0.9}, "rev-vdW-DF2 against r²SCAN+rVV10": {"on_each_member's_sign": {"agree": 2, "disagree": 0}, "on_each_pair's_order": {"agree": 1, "disagree": 0}, "mean_difference": -0.145, "mean_absolute_difference_as_percent_of_the_mean_size": 6.7, "mean_absolute_difference_in_changes_between_members_as_percent_of_their_mean_size": 11.5}, "RPBE against r²SCAN+rVV10": {"on_each_member's_sign": {"agree": 2, "disagree": 0}, "on_each_pair's_order": {"agree": 1, "disagree": 0}, "mean_difference": 0.12, "mean_absolute_difference_as_percent_of_the_mean_size": 17.5, "mean_absolute_difference_in_changes_between_members_as_percent_of_their_mean_size": 67.3}}}, {"quantity": "the saddle's energy from the gas, in eV", "methods_and_checks": ["A model of a step in thermal atomic layer etching. Materials and reagents are varied systematically, so this pair needn't be a known or workable etch. A star marks what is bound to the surface. Each gas is the one written molecule, though some would condense or form dimers, as those of Al and Ga do strongly. Plane-wave PAW DFT on slabs in the DFT code, with no zero-point terms. A learned potential proposed the structures, r²SCAN+rVV10 converged them, and any other method is a single point on those. This sort missed our check against the temperatures at which chlorosilanes begin to exchange Cl for F on fluoride powders, which tests only an order. Over 14 cases, the path's highest point over the free reagent in r²SCAN+rVV10 put 16 of 22 like pairs (73%) in the measured order, where the mark was 75% and chance gives 50%. No other reagent or sort of surface was tested. Si(CH₃)₄, which doesn't react, lay above SiCl₄ on 5 of the 5 fluorides that have both values, where the mark was 5 of 6. No single step's measured barrier was found. RPBE has no dispersion term, so can put a state that dispersion binds, as it does a large adsorbed molecule, far too high. The methods' agreement is therefore also counted without it. A search with twice the effort and another seed led DFT to a highest saddle or a product over 0.1 eV lower in 8 of 28 repeated cases (by up to 1.19 eV), and to another sort of outcome in 3. On bare oxides alone, it found a lower one in 4 of 7. "], "members": [{"member": "amorphous HfO₂ with 6.7 F per nm²", "note": "F* + Si(CH₃)₃(NMe₂) → NMe₂* + SiF(CH₃)₃. NMe₂ is dimethylamide. Si goes to a terminal F of the same Hf atom. No path was converged up to one of its minima, so a higher saddle may lie there. The whole face can rebuild to a lower form. Its starting surface lies 0.2 eV above its lowest form. Its own record lists a doubt.", "r²SCAN+rVV10": 0.05, "HSE06-D3(BJ)": 0.12, "rev-vdW-DF2": 0.25, "RPBE": 1.35, "ωB97M-V": 0.02}, {"member": "chlorinated monoclinic HfO₂(-111), with 9.2 Cl per nm²", "note": "Cl* + Si(CH₃)₃(NMe₂) → NMe₂* + SiCl(CH₃)₃. NMe₂ is dimethylamide. Si goes to a terminal Cl that isn't bonded to that Hf atom. No path was converged up to one of its minima, so a higher saddle may lie there. It's on the prepared surface, which can rebuild to a lower form. Its own record lists a doubt.", "r²SCAN+rVV10": 2.25, "HSE06-D3(BJ)": 2.27, "rev-vdW-DF2": 2.08, "RPBE": 3.24}, {"member": "fluorinated monoclinic HfO₂(-111), with 18.3 F per nm²", "note": "No reliable value was found."}], "agreement": {"margin": 0.03, "all methods but RPBE": {"on_each_member's_sign": {"agree": 1, "disagree": 0, "too_close_to_tell": 1}, "on_each_pair's_order": {"agree": 1, "disagree": 0}}, "all methods": {"on_each_member's_sign": {"agree": 1, "disagree": 0, "too_close_to_tell": 1}, "on_each_pair's_order": {"agree": 1, "disagree": 0}}, "HSE06-D3(BJ) against r²SCAN+rVV10": {"on_each_member's_sign": {"agree": 2, "disagree": 0}, "on_each_pair's_order": {"agree": 1, "disagree": 0}, "mean_difference": 0.045, "mean_absolute_difference_as_percent_of_the_mean_size": 3.9, "mean_absolute_difference_in_changes_between_members_as_percent_of_their_mean_size": 2.3}, "rev-vdW-DF2 against r²SCAN+rVV10": {"on_each_member's_sign": {"agree": 2, "disagree": 0}, "on_each_pair's_order": {"agree": 1, "disagree": 0}, "mean_difference": 0.015, "mean_absolute_difference_as_percent_of_the_mean_size": 16.1, "mean_absolute_difference_in_changes_between_members_as_percent_of_their_mean_size": 16.8}, "RPBE against r²SCAN+rVV10": {"on_each_member's_sign": {"agree": 2, "disagree": 0}, "on_each_pair's_order": {"agree": 1, "disagree": 0}, "mean_difference": 1.15, "mean_absolute_difference_as_percent_of_the_mean_size": 99.6, "mean_absolute_difference_in_changes_between_members_as_percent_of_their_mean_size": 14.1}}}, {"quantity": "the adsorption energy, in eV", "methods_and_checks": ["A model of a step in thermal atomic layer etching. Materials and reagents are varied systematically, so this pair needn't be a known or workable etch. A star marks what is bound to the surface. Each gas is the one written molecule, though some would condense or form dimers, as those of Al and Ga do strongly. Plane-wave PAW DFT on slabs in the DFT code, with no zero-point terms. A learned potential proposed the structures, r²SCAN+rVV10 converged them, and any other method is a single point on those. This sort missed our check against the temperatures at which chlorosilanes begin to exchange Cl for F on fluoride powders, which tests only an order. Over 14 cases, the path's highest point over the free reagent in r²SCAN+rVV10 put 16 of 22 like pairs (73%) in the measured order, where the mark was 75% and chance gives 50%. No other reagent or sort of surface was tested. Si(CH₃)₄, which doesn't react, lay above SiCl₄ on 5 of the 5 fluorides that have both values, where the mark was 5 of 6. No single step's measured barrier was found. RPBE has no dispersion term, so can put a state that dispersion binds, as it does a large adsorbed molecule, far too high. The methods' agreement is therefore also counted without it. A search with twice the effort and another seed led DFT to a highest saddle or a product over 0.1 eV lower in 8 of 28 repeated cases (by up to 1.19 eV), and to another sort of outcome in 3. On bare oxides alone, it found a lower one in 4 of 7. "], "members": [{"member": "amorphous HfO₂ with 6.7 F per nm²", "note": "F* + Si(CH₃)₃(NMe₂) → NMe₂* + SiF(CH₃)₃. NMe₂ is dimethylamide. The whole face can rebuild to a lower form. Its starting surface lies 0.2 eV above its lowest form. Its own record lists a doubt.", "r²SCAN+rVV10": -1.56, "HSE06-D3(BJ)": -1.67, "rev-vdW-DF2": -1.28, "RPBE": 0.31, "ωB97M-V": -1.67}, {"member": "chlorinated monoclinic HfO₂(-111), with 9.2 Cl per nm²", "note": "Cl* + Si(CH₃)₃(NMe₂) → NMe₂* + SiCl(CH₃)₃. NMe₂ is dimethylamide. It's on the prepared surface, which can rebuild to a lower form. Its own record lists a doubt.", "r²SCAN+rVV10": -0.49, "HSE06-D3(BJ)": -0.62, "rev-vdW-DF2": -0.45, "RPBE": 0.29}, {"member": "fluorinated monoclinic HfO₂(-111), with 18.3 F per nm²", "note": "F* + Si(CH₃)₃(NMe₂) → NMe₂* + SiF(CH₃)₃. NMe₂ is dimethylamide. It's on the prepared surface, which can rebuild to a lower form. Its own record lists a doubt. In the adsorbed complex, from which the barrier counts, Hf107 has moved 1.2 Å from its site and let go of O79, O89, O91 and F95, and F132 has swung aside to bridge to it. No path straight on from that complex was calculated, so the exchange may be easier there. ", "r²SCAN+rVV10": -1.39, "HSE06-D3(BJ)": -1.45, "rev-vdW-DF2": -1.29, "RPBE": -0.37, "ωB97M-V": -1.52}], "agreement": {"margin": 0.03, "all methods but RPBE": {"on_each_member's_sign": {"agree": 3, "disagree": 0}, "on_each_pair's_order": {"agree": 2, "disagree": 0, "too_close_to_tell": 1}}, "all methods": {"on_each_member's_sign": {"agree": 1, "disagree": 2}, "on_each_pair's_order": {"agree": 1, "disagree": 1, "too_close_to_tell": 1}}, "HSE06-D3(BJ) against r²SCAN+rVV10": {"on_each_member's_sign": {"agree": 3, "disagree": 0}, "on_each_pair's_order": {"agree": 3, "disagree": 0}, "mean_difference": -0.1, "mean_absolute_difference_as_percent_of_the_mean_size": 8.7, "mean_absolute_difference_in_changes_between_members_as_percent_of_their_mean_size": 6.5}, "rev-vdW-DF2 against r²SCAN+rVV10": {"on_each_member's_sign": {"agree": 3, "disagree": 0}, "on_each_pair's_order": {"agree": 2, "disagree": 0, "too_close_to_tell": 1}, "mean_difference": 0.14, "mean_absolute_difference_as_percent_of_the_mean_size": 12.2, "mean_absolute_difference_in_changes_between_members_as_percent_of_their_mean_size": 22.4}, "ωB97M-V against r²SCAN+rVV10": {"on_each_member's_sign": {"agree": 2, "disagree": 0}, "on_each_pair's_order": {"agree": 1, "disagree": 0}, "mean_difference": -0.12, "mean_absolute_difference_as_percent_of_the_mean_size": 8.1, "mean_absolute_difference_in_changes_between_members_as_percent_of_their_mean_size": 11.8}, "RPBE against r²SCAN+rVV10": {"on_each_member's_sign": {"agree": 1, "disagree": 2}, "on_each_pair's_order": {"agree": 1, "disagree": 1, "too_close_to_tell": 1}, "mean_difference": 1.22, "mean_absolute_difference_as_percent_of_the_mean_size": 106.7, "mean_absolute_difference_in_changes_between_members_as_percent_of_their_mean_size": 101.9}}}, {"quantity": "the reaction energy, in eV", "methods_and_checks": ["A model of a step in thermal atomic layer etching. Materials and reagents are varied systematically, so this pair needn't be a known or workable etch. A star marks what is bound to the surface. Each gas is the one written molecule, though some would condense or form dimers, as those of Al and Ga do strongly. Plane-wave PAW DFT on slabs in the DFT code, with no zero-point terms. A learned potential proposed the structures, r²SCAN+rVV10 converged them, and any other method is a single point on those. This sort missed our check against the temperatures at which chlorosilanes begin to exchange Cl for F on fluoride powders, which tests only an order. Over 14 cases, the path's highest point over the free reagent in r²SCAN+rVV10 put 16 of 22 like pairs (73%) in the measured order, where the mark was 75% and chance gives 50%. No other reagent or sort of surface was tested. Si(CH₃)₄, which doesn't react, lay above SiCl₄ on 5 of the 5 fluorides that have both values, where the mark was 5 of 6. No single step's measured barrier was found. RPBE has no dispersion term, so can put a state that dispersion binds, as it does a large adsorbed molecule, far too high. The methods' agreement is therefore also counted without it. A search with twice the effort and another seed led DFT to a highest saddle or a product over 0.1 eV lower in 8 of 28 repeated cases (by up to 1.19 eV), and to another sort of outcome in 3. On bare oxides alone, it found a lower one in 4 of 7. "], "members": [{"member": "amorphous HfO₂ with 6.7 F per nm²", "note": "F* + Si(CH₃)₃(NMe₂) → NMe₂* + SiF(CH₃)₃. NMe₂ is dimethylamide. The whole face can rebuild to a lower form. The surfaces before and after are each in the lowest form that was found with the ligand on that atom, and not the path's own. Any moves count from a rebuilt surface, 0.21 eV below the prepared one in r²SCAN+rVV10, in which the Hf atom has 5 F and 1 O as neighbours. An O and an F beside that atom have traded sites. Its own record lists a doubt.", "r²SCAN+rVV10": -0.46, "rev-vdW-DF2": -0.4, "RPBE": 0.0, "HSE06-D3(BJ)": -0.5, "ωB97M-V": -0.47}, {"member": "chlorinated monoclinic HfO₂(-111), with 9.2 Cl per nm²", "note": "No reliable value was found."}, {"member": "fluorinated monoclinic HfO₂(-111), with 18.3 F per nm²", "note": "F* + Si(CH₃)₃(NMe₂) → NMe₂* + SiF(CH₃)₃. NMe₂ is dimethylamide. It's on the prepared surface, which can rebuild to a lower form. The surface after is in the lowest form that was found with the ligand on that atom, and not the path's own. Its own record lists a doubt.", "r²SCAN+rVV10": -0.07, "rev-vdW-DF2": -0.07, "RPBE": 0.1, "HSE06-D3(BJ)": -0.15, "ωB97M-V": 0.01}], "agreement": {"margin": 0.03, "all methods but RPBE": {"on_each_member's_sign": {"agree": 1, "disagree": 0, "too_close_to_tell": 1}, "on_each_pair's_order": {"agree": 1, "disagree": 0}}, "all methods": {"on_each_member's_sign": {"agree": 0, "disagree": 1, "too_close_to_tell": 1}, "on_each_pair's_order": {"agree": 1, "disagree": 0}}, "rev-vdW-DF2 against r²SCAN+rVV10": {"on_each_member's_sign": {"agree": 2, "disagree": 0}, "on_each_pair's_order": {"agree": 1, "disagree": 0}, "mean_difference": 0.03, "mean_absolute_difference_as_percent_of_the_mean_size": 11.3, "mean_absolute_difference_in_changes_between_members_as_percent_of_their_mean_size": 15.4}, "HSE06-D3(BJ) against r²SCAN+rVV10": {"on_each_member's_sign": {"agree": 2, "disagree": 0}, "on_each_pair's_order": {"agree": 1, "disagree": 0}, "mean_difference": -0.06, "mean_absolute_difference_as_percent_of_the_mean_size": 22.6, "mean_absolute_difference_in_changes_between_members_as_percent_of_their_mean_size": 10.3}, "ωB97M-V against r²SCAN+rVV10": {"on_each_member's_sign": {"agree": 1, "disagree": 0, "too_close_to_tell": 1}, "on_each_pair's_order": {"agree": 1, "disagree": 0}, "mean_difference": 0.035, "mean_absolute_difference_as_percent_of_the_mean_size": 17.0, "mean_absolute_difference_in_changes_between_members_as_percent_of_their_mean_size": 23.1}, "RPBE against r²SCAN+rVV10": {"on_each_member's_sign": {"agree": 0, "disagree": 1, "too_close_to_tell": 1}, "on_each_pair's_order": {"agree": 1, "disagree": 0}, "mean_difference": 0.315, "mean_absolute_difference_as_percent_of_the_mean_size": 118.9, "mean_absolute_difference_in_changes_between_members_as_percent_of_their_mean_size": 74.4}}}]}